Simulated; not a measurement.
{"property": "migration barrier, by several methods", "host": "SnO", "host_structure": "tetragonal", "defect": "interstitial C", "charge": -2, "unpaired_electrons": 0, "definition": "The highest point of the lowest path that was found on which the guest can travel without end in at least one direction, counted from the defect's lowest form (a form is a relaxed local minimum), at a fixed charge and spin. As for diffusion in equilibrium, the path needn't pass through that form, though a guest that starts there has to get out of it first. The guest may take a host atom's site while that atom stays beside it (within 3.3 Å for the lowest form, unless the path has a lower one, and about 4.7 Å on the way, or 0.3 Å more in the larger cell). It leaves out the energy to form the defect, and any trapping at others. That path is r²SCAN's, for travel within the (0 0 1) plane. A rough first look in r²SCAN tried the charges +4, +2, 0 and −2, and set aside +4, for which it had no lowest form that held its carriers. This one was taken as the lowest of the rest over part of the gap. It needn't be the stable one at a given Fermi level.", "in_every_method": "The structures are r²SCAN's, in fixed supercells on the host's r²SCAN lattice, and the other methods' values are at those. A method shares the doubts of those that it builds on. There is no zero-point, thermal or spin–orbit term, and the two functionals have no added dispersion term. The values are for supercells with no spin polarisation, and a state with opposite moments on two parts of the defect can be lower. A charged cell has a uniform background, and no correction, which would nearly cancel in a barrier.", "check_against_measurements": "The only measured barriers of interstitials in oxides were of H, Li and He in TiO₂, SnO₂ and In₂O₃. The methods agreed far better with each other than with those. The search can miss a lower form or path, which no later method would mend, and a measured barrier can include trapping or be along a harder direction.", "methods": [{"method": "r²SCAN", "program": "dft", "how": "Plane-wave PAW DFT, on the host's r²SCAN lattice, with the supercell fixed and all atoms free. Forms were relaxed from many starts and joined by climbing-image elastic bands, in r²SCAN at 420 eV, in 64 sites with one mean-value k-point. The search then went on from its low forms and hops in 216 sites with one mean-value k-point. In all it took 136 relaxations and 117 bands in r²SCAN. r²SCAN's barrier is from single points on the deciding structures, at 520 eV with 2×2×2 k-points. Those runs were made earlier, and aren't among the times below.", "known_error": "It missed 5 measured barriers in oxides by 0.42 eV on average (at worst 1.16 too low).", "doubts": ["Some of these results are doubtful; see the notes after them."], "barrier_eV": 1.3, "notes_on_the_results": {"doubts": ["In r²SCAN a form with the displaced host atom further from the guest, or the host further rearranged, lies up to 0.8 eV below the lowest compact form. It isn't the zero here, so the barrier may be too low by that much, or the defect may break up before it travels."]}}, {"method": "HSE06", "program": "dft", "how": "r²SCAN's value, plus the change from r²SCAN to HSE06 in self-consistent single points, in 64 sites at 520 eV with one mean-value k-point.", "known_error": "It missed 5 measured barriers in oxides by 0.44 eV on average (at worst 1.17 too low).", "barrier_eV": 1.45}, {"method": "RPA+ on r²SCAN's orbitals", "program": "dft", "how": "r²SCAN's value, plus the change from r²SCAN to exact exchange with random-phase correlation and a local short-range correction, evaluated once on r²SCAN's orbitals. That is for the whole cell of 64 sites at 500 eV, without the cores' correlation, at the one k-point (½, ½, 0).", "known_error": "It missed 5 measured barriers in oxides by 0.47 eV on average (at worst 1.16 too low). Another k-point moved its change by up to 0.24 eV in a test with a small gap, and by 0.03 or less in four others.", "barrier_eV": 1.41, "each_run_with_its_scf": ["17.2 minutes on 32 vCPUs, with 21 GiB", "17.2 minutes on 32 vCPUs, with 20 GiB"]}, {"method": "RPA+ on HSE06's orbitals", "program": "dft", "how": "HSE06's value, plus the change from HSE06 to exact exchange with random-phase correlation and a local short-range correction, evaluated once on HSE06's orbitals. That is for the whole cell of 64 sites at 500 eV, without the cores' correlation, at the one k-point (½, ½, 0).", "known_error": "It missed 5 measured barriers in oxides by 0.47 eV on average (at worst 1.16 too low). Other k-points moved its change by up to 0.05 eV in five hops in Si and Ge.", "doubts": ["Some of these results are doubtful; see the notes after them."], "barrier_eV": 1.42, "each_run_with_its_scf": ["32.7 minutes on 32 vCPUs, with 32 GiB", "23.6 minutes on 32 vCPUs, with 32 GiB"], "notes_on_the_results": {"doubts": ["The program warned of gap_may_close, as given below."]}}, {"method": "CCSD(T) embedded in RPA+", "program": "dft", "how": "The value in RPA+ on HSE06's orbitals, plus the change when coupled cluster with singles, doubles and perturbative triples replaces it for 62 electrons on and around 1 C, 4 Sn and 1 O, in the same cell and at the same k-point. It keeps about 8 to 11 virtual natural orbitals for each occupied one, with an MP2 correction for more. The rest of the crystal stays in RPA+.", "known_error": "It missed 5 measured barriers in oxides by 0.46 eV on average (at worst 1.13 too low). A larger region or more virtual orbitals moved it by up to 0.03 eV in five simple closed-shell hops.", "doubts": ["Some of these results are doubtful; see the notes after them."], "barrier_eV": 1.44, "each_run_with_its_scf_and_rpa": ["60.1 minutes on 32 vCPUs, with 42 GiB", "57.0 minutes on 32 vCPUs, with 39 GiB"], "notes_on_the_results": {"doubts": ["The program warned of gap_may_close, as given below."]}}], "warnings_in_those_runs": {"gap_may_close": "In an SCF for embedding: The band gap may be spurious or overestimated because this calculation uses exact exchange with too few k-points.", "correlation_precision": "With these settings, the correlated method runs partly below double precision."}, "structures": {"about": "r²SCAN's places in the smaller cell, in Å, of the atoms near the change, at the minimum and then at the saddle, where like atoms are paired by nearness. The saddle needn't lie beside the minimum, so the arrows needn't show a single hop, and an atom's periodic image may be nearer to the guest than the place that is shown. A star marks CCSD(T)'s region.", "unit_cell_ang": [[3.808, 0.0, 0.0], [0.0, 3.808, 0.0], [0.0, 0.0, 4.94]], "supercell_ang": [[-7.615, 7.615, 0.0], [-7.615, -7.615, 0.0], [7.615, 0.0, 9.879]], "atoms": ["C* 0.00 0.00 0.00 → 0.00 1.48 0.59", "Sn* 0.00 -0.23 2.02 → 0.00 -0.38 1.59", "Sn* 0.00 3.54 1.66 → 0.00 3.34 1.81", "Sn* -1.63 1.40 -0.64 → -1.79 1.77 -0.75", "Sn* 1.63 1.40 -0.64 → 1.80 1.77 -0.75", "O* 0.00 1.83 -2.06 → 0.00 1.91 -2.16", "Sn -1.79 -2.05 -0.94 → -1.85 -2.06 -0.86", "Sn 1.79 -2.05 -0.94 → 1.85 -2.06 -0.86", "O -1.94 -0.14 -2.15 → -1.86 -0.07 -1.95", "O 1.94 -0.14 -2.15 → 1.87 -0.06 -1.95", "O 0.00 1.68 2.97 → 0.00 2.08 3.48", "O 0.00 -2.05 -2.27 → 0.00 -2.00 -2.08", "Sn 0.00 -0.11 -3.25 → 0.00 -0.07 -3.16", "O -1.90 -0.25 2.93 → -1.80 -0.15 2.80", "O 1.90 -0.25 2.93 → 1.81 -0.15 2.80"]}, "run_times": ["r²SCAN single point, in the DFT code, 2 runs (65 atoms): 9 to 10 s each on 16 vCPUs (AMD EPYC).", "HSE06 single point, in the DFT code, 2 runs (65 atoms): 45 to 59 s each on 16 vCPUs (AMD EPYC).", "RPA+ single point on r²SCAN's orbitals, in the DFT code, 2 runs (65 atoms): 1,031 to 1,034 s each on 32 vCPUs (AMD EPYC).", "RPA+ single point on HSE06's orbitals, in the DFT code, 2 runs (65 atoms): 1,419 to 1,962 s each on 32 vCPUs (AMD EPYC).", "CCSD(T) within RPA+ single point on HSE06's orbitals, in the DFT code, 2 runs (65 atoms): 3,424 to 3,609 s each on 32 vCPUs (AMD EPYC)."]}